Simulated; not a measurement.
{"formula": "In2TiO5", "space_group": "Cmcm", "property": "Seebeck coefficient against doping and temperature", "of": {"carriers": "holes"}, "method": {"name": "Boltzmann equation at a constant relaxation time, on r²SCAN's bands with spin–orbit coupling", "program": "The DFT code and BoltzTraP2 26.3.1", "known_error": "In our only tests with gaps over 1 eV in r²SCAN, on three oxides and TiCoSb, whose gaps reach 2.2 eV, it fell short of all 14 measured coefficients, typically by a third. Our checks add no k-points between the lines that a note describes, so a value can occasionally be off by several times what they show, above all where many bands cross near an edge, as in a supercell."}, "notes": ["Each mass is that of one parabolic band with as many holes and the same conductivity or Seebeck coefficient.", "The values without an axis are for grains of all orientations side by side.", "While one sign of carrier conducts, the coefficient depends on how the relaxation time changes with energy, and not on its length. The second set of values has scattering in proportion to the density of states, which in doped crystals missed measurements by more, nearly always falling short, and sometimes had the wrong sign.", "Doping only moves the Fermi level in the static crystal's bands, which is crude at 10²¹ per cm³. Phonon drag and polarons are left out, and whether the crystal can be so doped or so heated isn't calculated.", "The remaining notes are on the crystal's structure and ground state.", "In a wide-gap oxide of Ti, V, Nb, Ta, Mo or W, the gap in r²SCAN is typically 0 to 15% below the measured edge of absorption, by our tests."], "caution": "Some of these results are doubtful; see the notes after them.", "structure": {"cell": {"a": 3.903, "b": 10.607, "c": 10.314}, "sites": [["In", "8f", 0, 0.1411, 0.0684], ["Ti", "4c", 0, 0.829, 0.25], ["O", "4c", 0, 0.2719, 0.25], ["O", "8f", 0, 0.05, 0.6221], ["O", "8f", 0, 0.2974, 0.5892]], "relaxed_in": "r²SCAN", "starting_structure": "a calculated one from the Open Quantum Materials Database"}, "values": {"net_doping_per_cm3": [1e+18, 1e+19, 1e+20, 1e+21], "seebeck_coefficient_microvolt_per_K": {"300 K": [665, 467, 272, 107], "600 K": [747, 549, 352, 161], "900 K": [794, 596, 398, 204]}, "seebeck_coefficient_with_scattering_by_density_of_states_microvolt_per_K": {"300 K": [616, 418, 224, 70], "600 K": [700, 502, 305, 119], "900 K": [746, 548, 350, 156]}, "seebeck_coefficient_by_axis_microvolt_per_K": {"a": {"300 K": [668, 471, 277, 120], "600 K": [755, 557, 359, 168], "900 K": [793, 595, 397, 200]}, "b": {"300 K": [660, 461, 266, 110], "600 K": [790, 591, 396, 226], "900 K": [881, 682, 486, 299]}, "c": {"300 K": [662, 464, 268, 93], "600 K": [732, 534, 336, 142], "900 K": [776, 578, 380, 185]}}, "conductivity_over_relaxation_time_1e18_per_ohm_m_s": {"300 K": [0.016, 0.16, 1.5, 13], "600 K": [0.012, 0.12, 1.2, 11], "900 K": [0.0097, 0.097, 0.96, 8.8]}, "conductivity_over_relaxation_time_by_axis_1e18_per_ohm_m_s": {"a": {"300 K": [0.023, 0.23, 2.2, 20], "600 K": [0.019, 0.19, 1.9, 18], "900 K": [0.015, 0.15, 1.5, 14]}, "b": {"300 K": [0.0028, 0.028, 0.27, 2.1], "600 K": [0.0024, 0.024, 0.24, 2.3], "900 K": [0.0026, 0.026, 0.26, 2.6]}, "c": {"300 K": [0.022, 0.22, 2.1, 18], "600 K": [0.016, 0.16, 1.6, 13], "900 K": [0.012, 0.11, 1.1, 9.9]}}, "fermi_level_below_the_valence_band_top_eV": {"300 K": [-0.14, -0.08, -0.02, 0.08], "600 K": [-0.34, -0.22, -0.09, 0.05], "900 K": [-0.56, -0.38, -0.2, 0.0]}, "conductivity_mass_in_electron_masses": {"300 K": [1.8, 1.8, 1.8, 2.1], "600 K": [2.3, 2.3, 2.3, 2.6], "900 K": [2.9, 2.9, 2.9, 3.2]}, "seebeck_mass_in_electron_masses": {"300 K": [3.8, 3.8, 3.8, 3.9], "600 K": [3.6, 3.6, 3.6, 3.4], "900 K": [3.4, 3.4, 3.4, 3.3]}, "highest_power_factor_over_relaxation_time_1e10_W_per_m_K2_s": {"300 K": 16, "600 K": 29, "900 K": 37}, "doping_at_that_power_factor_per_cm3": {"300 K": 5e+20, "600 K": 8e+20, "900 K": 1e+21}, "seebeck_coefficient_at_that_power_factor_microvolt_per_K": {"300 K": 145, "600 K": 177, "900 K": 204}, "gap_of_these_bands_eV": 3.17}, "ground_state": {"method": "r²SCAN", "program": "dft", "energy_above_hull_meV_per_atom": 66, "magnetic_order": "none"}, "notes_on_the_results": {"notes": ["The bands have a gap of 3.17 eV, against a gap of 3.18 eV without spin–orbit coupling.", "Within 0.3 eV of their top, the valence bands have maxima at a point near k = (0.52, 0, 0) (2 valleys) and at the zone-boundary point k = (0.5, 0.5, 0) (2 valleys, 0.07 eV lower). Here k is in the reciprocal axes of the conventional cell. Valleys with a barrier of under 15 meV between them count as one. Where two bands cross, the interpolation can make the crossing look like a valley.", "The sums count the calculated bands' states within 1.2 eV of the band edges, with BoltzTraP2's limit on the Fermi function's argument (fd._FD_XMAX) set to 60. For the second set, our script finds the mean squared velocity at each energy in bins of 0.005 meV, on up to eight randomly shifted k-meshes.", "BoltzTraP2 interpolated the bands from 438 k-points that symmetry leaves distinct, and misses further points near the edges by about 2 meV. The crystal's lattice planes lie up to 10.3 Å apart, so each k-point near a band edge was put on a line of 12 across the zone, at right angles to those planes. As a check, the sums were repeated with lines of half as many, and with a Fourier series that is smoother from one line to the next, each time with other random shifts. That changes the given tables of Seebeck coefficients and conductivities by 3% or less, with a coefficient's size taken as at least 86 μV/K and at most 500.", "The highest power factor is sought among the dopings of 10¹⁷ to 10²¹ per cm³ that give the coefficient the carriers' own sign, and leave the Fermi level within 0.5 eV of the gap. At 900 K it is still rising at one of those limits.", "The remaining notes are on the crystal's structure and ground state.", "Another structure of this formula, one from the Materials Project in space group Pnma, lies 65 meV per atom below the crystal."]}, "run_times": {"this_property": ["r²SCAN+SOC single point with band energies, 3 runs (16 atoms, 48 k-points): from 13 s (bands at 40 k-points) to 67 s (bands at 138 k-points) on 16 vCPUs, summing to 1.8 min.", "r²SCAN+SOC single point with band energies, 2 runs (16 atoms, 48 k-points): 64 s (bands at 128 k-points) and 2.2 min (bands at 127 k-points) on 16 vCPUs (Intel Xeon).", "BoltzTraP2, band interpolation and Boltzmann transport, 3 runs (16 atoms, 17 bands): from 17 s (438 irreducible k-points) to 25 s (290 irreducible k-points) on 4 vCPUs (AMD EPYC), summing to 66 s.", "BoltzTraP2, band interpolation and search for valleys (16 atoms, 17 bands, 189 irreducible k-points): 4 s on 4 vCPUs (AMD EPYC).", "Together these used 86 vCPU-minutes."]}}